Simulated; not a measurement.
{"formula": "Ca5AgO6", "space_group": "C2/m", "property": "altermagnetism and spin splitting", "method": {"name": "r²SCAN", "program": "dft", "known_error": "Its classing of a given order agreed with a second analysis for all 137 antiferromagnets in our tests, so it is as sure as the calculated order and structure."}, "notes": ["The remaining notes are on the crystal's structure and ground state.", "r²SCAN can choose the wrong magnetic order, or give one to a crystal that really has none."], "caution": "The crystal's structure or ground state is in some doubt; see the notes after the results.", "structure": {"cell": {"a": 5.944, "b": 9.978, "c": 5.945, "beta": 112.01}, "sites": [["Ag", "2a", 0, 0, 0], ["Ca", "2d", 0, 0.5, 0.5], ["Ca", "4g", 0, 0.3359, 0], ["Ca", "4h", 0, 0.1619, 0.5], ["O", "4i", 0.2662, 0, 0.7306], ["O", "8j", 0.2445, 0.1669, 0.2465]], "relaxed_in": "r²SCAN", "starting_structure": "a calculated one from the Alexandria database"}, "values": {"is_altermagnet": false, "largest_spin_moment_within_a_sphere_μB": 0.37}, "ground_state": {"method": "r²SCAN", "program": "dft", "energy_above_hull_meV_per_atom": 40, "magnetic_order": "antiferromagnetic"}, "notes_on_the_results": {"notes": ["In the calculated order, spins are parallel out to 5.81 Å, and opposed in half of the Ag–Ag pairs at 5.94 Å and in all at 6.65 Å. The real crystal's pattern can be another.", "It isn't an altermagnet, since a translation takes one spin's atoms to the other's, which makes the two spins' bands the same at every k-point. None of the orders that were searched is one.", "The remaining notes are on the crystal's structure and ground state.", "Without a U, the gap in r²SCAN of a compound with moments on an open d shell can be several times too narrow."]}}